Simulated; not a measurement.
{"property": "adsorption energy", "adsorbate": "Al(NMe2)3", "adsorbate_name": "tris(dimethylamido)aluminium", "adsorbate_formula": "C6H18AlN3", "surface": "bare RuAl(110)", "series": ["Adsorption of compounds of Al on bare RuAl(110), changing the ligands", "Adsorption of Al(NMe2)3 on bare silicides and aluminides, changing the compound"], "definition": "The energy of the slab with one adsorbate, less those of the relaxed clean slab and the free adsorbate, so that a negative one means binding. It has no zero-point, thermal or spin–orbit term.", "method": "Plane-wave PAW DFT, with a dipole correction and Gaussian smearing of 0.2 eV, extrapolated to none. r²SCAN+rVV10 relaxed the slabs at a cutoff of 570 eV with a shifted 2×2 mesh, and their energies are single points with a Γ-centred 3×3 mesh. rev-vdW-DF2 and vdW-DF2 each relaxed the lowest structure and its references again, with no search of its own (so a looser form may be lower in it) and with the slab scaled to its own lattice, at 510 eV (570 for vdW-DF2). The free adsorbate is in a box, at Γ with 0.01 eV of smearing, relaxed from a conformer that the learned potential OrbMol chose. The DFT code's cutoffs are the middle of a smooth edge, and its single points have its search for lower electronic states. The slab's runs have no spin, though r²SCAN+rVV10 would lower the clean one's free energy at this smearing by 0.04 eV by making it magnetic, which is probably an artefact.", "slab": "The slab was cut from the bulk crystal, with 4 atomic layers. The lowest 2 are held at the bulk's places. Its cell has 32 Ru and 32 Al, and one adsorbate on one side, which is 1.00 per nm².", "search": "The learned potential PET-MAD with D3 and another learned potential proposed poses from 240 starts and 48 further moves. DFT took a few steps in 10 trials, and went on to relax 5. The search was for the whole molecule, and didn't look for its reactions, whose products may lie much lower. Starts were put in contact, so a barrier may lie between the gas and a structure here.", "known_errors": "Against 16 measured energies of NH₃ and small organic molecules on Cu, Ag, Au and Pt, r²SCAN+rVV10 failed our check. It missed them by 0.22 eV on average (31% of their mean), always binding too strongly, and changes between like cases by 0.22 eV (42%). The other methods' errors in the energies were 11% in rev-vdW-DF2, 34% in vdW-DF2 and 55% in RPBE (4 cases). None of those adsorbates had Al. Against the RPA on its own structures, on Cu, Ru, Mo and TiN, r²SCAN+rVV10 bound molecules more strongly by 0.42 eV on average (44%, in 38 cases), and atoms and radicals by 0.45 eV (12%, in 17). rev-vdW-DF2 did so by 21% and 13%. In 70 random cases, two searches that were at least as thorough as this one differed by over 0.05 eV in five (by up to 1.2 eV, or about 50%), and in a sixth only one of them found a minimum with the molecule whole. So a lower structure is missed in a few per cent or more. In 25 cases, 1.3 to 2 times the area moved the energy by 0.02 eV on average (1%), and 0.19 at most. On ten metallic faces two more held layers moved CO's and O's energies by 0.06 eV on average (2%), and by 0.13 at most.", "notes": ["The energies count from a single molecule, but its vapour can be largely dimers or larger clusters, from which it would bind less strongly."], "adsorption_energy_eV": {"r²SCAN+rVV10": -3.29, "rev-vdW-DF2": -2.94, "vdW-DF2": -1.57}, "agreement": "The 3 functionals agree on the sign. They span 1.72 eV, or 52% of r²SCAN+rVV10's value.", "log10_of_the_desorption_rate_per_s": {"about": "Only an estimate, which takes the binding energy for the barrier. Its prefactor of 1e16 per second is assumed, and could be off by two or three powers of ten. Each 0.1 eV of error in the energy is about another, and r²SCAN+rVV10 mostly binds too strongly, so the true rate is probably higher, and may lie outside the range. A reaction may come first.", "150 °C": {"r²SCAN+rVV10": -23, "range_over_the_functionals": [-23, -3]}, "300 °C": {"r²SCAN+rVV10": -13, "range_over_the_functionals": [-13, 2]}}, "in_r²SCAN+rVV10": {"geometry": {"about": "A bond here is a distance within 0.4 Å of the sum of two covalent radii, or 0.3 Å with H.", "binding": "Its Al is bonded to 1 Al and 2 Ru of the surface; 2 of its N are each bonded to 1 Ru of the surface; 2 of its H are each bonded to 1 Ru of the surface.", "bonds_to_the_surface": {"adsorbate Al (which had bonds to 3 N) to surface Ru": {"ang": [2.64, 2.64], "bond_index_ICOBI": [0.23, 0.23]}, "adsorbate N (which had bonds to 2 C and 1 Al) to surface Ru": {"ang": [2.27, 2.28], "bond_index_ICOBI": [0.34, 0.33]}, "adsorbate H (which had bonds to 1 C) to surface Ru": {"ang": [2.0, 2.03], "bond_index_ICOBI": [0.08, 0.08]}, "adsorbate Al (which had bonds to 3 N) to surface Al": {"ang": [2.73], "bond_index_ICOBI": [0.33]}}, "height_of_its_lowest_Al_over_the_outermost_Al_and_Ru_ang": 2.24, "its_most_changed_bonds_free_and_adsorbed_ang": {"Al–N": [[1.777, 1.917], [1.777, 1.916], [1.777, 1.899]], "C–H": [[1.1, 1.158], [1.1, 1.156], [1.091, 1.082], [1.091, 1.083]], "C–N": [[1.447, 1.471], [1.447, 1.471], [1.447, 1.471], [1.447, 1.47]]}, "largest_move_in_the_slab_but_for_H_ang": {"Ru": 0.22}, "shortest_distance_to_its_periodic_images_ang": 3.26}, "parts_of_the_energy_eV": {"straining_the_slab": 0.37, "straining_the_adsorbate": 1.85, "between_its_periodic_images_without_the_slab": -0.04, "joining_the_two_in_those_shapes": -5.47}, "rVV10's_term_within_the_whole_eV": -1.0, "bader_charges_e": {"warning": "Some basins in these runs were ill defined or lay off the nuclei, so these charges are less sure than usual.", "net_on_the_adsorbate's_atoms": 0.13, "at_its_closest_bonds_before_and_after": {"adsorbate N (which had bonds to 2 C and 1 Al)": [-1.51, -1.35], "adsorbate H (which had bonds to 1 C)": [-0.02, -0.07], "surface Ru": [-1.84, -1.71], "adsorbate Al (which had bonds to 3 N)": [2.46, 2.27]}}, "dipole_of_the_free_adsorbate_debye": 0.0, "work_function_clean_and_covered_eV": [4.82, 3.52], "d_band_centre_of_the_clean_site_from_the_fermi_level_eV": {"Ru": -0.92}, "other_relaxed_structures": [{"binding": "Its Al is bonded to 1 Al and 2 Ru of the surface; 2 of its N are each bonded to 1 Ru of the surface.", "closest_bonds": ["adsorbate Al (which had bonds to 3 N) to surface Ru, 2.61 Å", "adsorbate Al (which had bonds to 3 N) to surface Ru, 2.62 Å"], "energy_from_the_same_zero_eV": -3.25}, {"binding": "Its Al is bonded to 1 Al and 2 Ru of the surface; 1 of its N is bonded to 1 Ru of the surface; 1 of its H is bonded to 1 Ru of the surface; 1 of its N is bonded to 1 Al of the surface.", "closest_bonds": ["adsorbate Al (which had bonds to 3 N) to surface Ru, 2.65 Å", "adsorbate Al (which had bonds to 3 N) to surface Ru, 2.69 Å"], "energy_from_the_same_zero_eV": -2.82}], "structure": {"about": "In Å, from the slab's nearest atom, with z along the outward normal.", "cell_ang": [[11.907, 0.0, 0.0], [-5.954, 8.42, 0.0], [0.0, 0.0, 30.0]], "adsorbate": ["Al -1.48 3.53 2.22", "C 0.15 5.84 3.00", "N 0.17 4.48 2.45", "C 1.39 3.88 3.00", "H 1.11 6.34 2.81", "H -0.62 6.46 2.54", "H -0.01 5.82 4.09", "H 1.57 2.89 2.60", "H 1.34 3.82 4.10", "H 2.26 4.50 2.73", "C -3.18 5.81 3.01", "N -3.14 4.45 2.45", "C -4.35 3.80 2.98", "H -3.03 5.78 4.10", "H -4.16 6.27 2.82", "H -2.44 6.46 2.56", "H -5.24 4.38 2.67", "H -4.48 2.80 2.58", "H -4.34 3.77 4.08", "C -2.62 0.97 3.01", "N -1.47 1.81 3.04", "C -0.31 0.99 2.98", "H -3.53 1.47 3.33", "H -2.48 0.07 3.61", "H -2.85 0.57 1.95", "H 0.61 1.51 3.20", "H -0.15 0.53 1.93", "H -0.39 0.12 3.64"], "nearest_atoms_of_the_slab": ["Ru 0.00 0.00 0.00", "Ru -2.97 0.00 0.01", "Ru -3.02 4.23 0.19", "Ru 0.06 4.22 0.19", "Al -1.48 2.13 -0.13", "Al -4.45 2.10 -0.08", "Al -1.48 6.29 -0.09", "Ru -5.94 4.23 -0.03", "Al 1.49 2.10 -0.08", "Ru 2.97 4.23 -0.03", "Al -4.46 6.36 -0.06", "Al 1.50 6.36 -0.06", "Ru -0.03 8.45 -0.04", "Ru -2.93 8.44 -0.05", "Al -1.49 -2.10 -0.02"]}}, "as_the_other_functionals_relaxed_it": {"rev-vdW-DF2": {"lattice_longer_by_percent": 0.5, "bond_from_its_Al_to_Ru_ang": 2.66}, "vdW-DF2": {"lattice_longer_by_percent": 2.7, "binding": "Its Al is bonded to 2 Ru of the surface; 2 of its N are each bonded to 1 Ru of the surface.", "bond_from_its_Al_to_Ru_ang": 2.75}}, "orbital_levels_from_the_vacuum_eV": {"about": "An empty level within 1.2 eV of the vacuum is left out.", "r²SCAN+rVV10": {"free_adsorbate": {"highest_filled": -4.85}}}, "runs_below": "They are those on the slab with its adsorbate, and any that ran out of memory. The references' had like inputs, and are left out with their warnings. The first steps were stopped after six on purpose, which the DFT code can call a failure.", "run_times": ["run in the DFT code that needed more memory: 45 s on 8 vCPUs (AMD EPYC).", "relaxations with a learned potential, and not DFT (92 atoms): 69 s on one shared H100.", "search for poses with the learned potential PET-MAD-S 1.6.0 and D3 (92 atoms): 1,067 s on 16 vCPUs (AMD EPYC).", "r²SCAN+rVV10 first steps from several poses in the DFT code, 3 runs (92 atoms): 456 to 741 s each on 8 vCPUs (AMD EPYC).", "r²SCAN+rVV10 relaxation, 5 runs (92 atoms): 84 to 501 s each on 8 vCPUs (AMD EPYC, Intel Xeon).", "r²SCAN+rVV10 single point, 4 runs (92 atoms): 274 to 944 s each on 8 vCPUs (AMD EPYC, Intel Xeon).", "rev-vdW-DF2 relaxation (92 atoms): 228 s on 8 vCPUs (AMD EPYC).", "rev-vdW-DF2 single point (92 atoms): 71 s on 8 vCPUs (AMD EPYC).", "vdW-DF2 relaxation (92 atoms): 402 s on 8 vCPUs (Intel Xeon).", "vdW-DF2 single point (92 atoms): 89 s on 8 vCPUs (AMD EPYC)."]}